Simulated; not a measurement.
{"material": "amorphous Si₇₀Ca₃₀ oxide", "nominal_atomic_percent": {"Ca": 11.11, "O": 62.96, "Si": 25.93}, "how_its_cells_were_made": "The learned potential PET-MAD-S 1.6 cooled 6 melts of about 100 atoms (starting temperature 3900 to 4500 K) at 85 to 98 K/ps, with its pressure corrected to DFT's, to 45% of their starting temperature, and then to 300 K in a few ps. VASP, in r²SCAN+rVV10 without spin, then relaxed each glass's atoms and volume at 0 K. Springs kept the hot anions from pairing. So fast a quench leaves more disorder than a real glass has, and the composition may really crystallise or unmix.", "cells": 6, "density": {"method": "The volume that VASP's r²SCAN+rVV10 gave after the learned potential's quench.", "known_error": "It was 4% from the measured density (root mean square) in 45 oxide glasses and dense films.", "g_per_cm3": 2.56}, "thermal_conductivity": {"method": "Calculated by the harmonic theory of Allen and Feldman, in r²SCAN+rVV10 without spin, by our plane-wave PAW DFT code. That relaxed each cell's atoms again at its volume, to 0.003 eV/Å, and found its force constants by perturbation theory, at 500 eV and Γ. They were interpolated to 4×4×4 wavevectors, with the long-ranged forces of the Born charges. A mode's diffusivity sums its couplings to the others by the heat flux, and we gave that sum's delta function a Gaussian's standard deviation of 1.3 to 1.4 meV, which is four spacings of the lower half of the modes. The modes have Bose–Einstein statistics, and the structure is frozen at every temperature. Anharmonicity, the long free paths of sound waves, any electrons' heat and a film's interfaces are left out.", "known_error": "It usually reads low, and it failed its check on films. For about 55 bulk oxide glasses at room temperature, it gave a median 0.8 of the measured value, and 0.65 to 1.1 for eight in ten. About a quarter of those were measured as diffusivities, which we multiplied by our own heat capacities. For 19 oxide and nitride films the median was 0.8 too, but that range was 0.5 to 1.6, and it predicted the changes between one laboratory's films no better than assuming none. In–Zn and In–Ga–Zn oxides read 0.45 to 0.75, and no oxide of Hf or Zr could be checked. Other temperatures are nearly unchecked, and the cold values can be much lower still, as Si₃N₄'s was at 100 K.", "numerical_tests": "In tests on three to fourteen oxide cells each, other k-points, a higher cutoff or HSE06 moved the value at 300 K by under 2%. Twice the atoms moved Al₂O₃'s by 2%, and SiO₂'s by −1 ± 8%. VASP's force constants, with our own sum, agreed within 3% in two cells.", "cautions": ["Some of these results are doubtful; see the notes after them."], "at_300_k_w_per_m_k": 0.8, "its_standard_error_over_the_cells": 0.02, "by_cell_at_300_k_w_per_m_k": {"1": 0.754, "2": 0.812, "3": 0.832, "4": 0.755, "5": 0.797, "6": 0.849}, "thermal_diffusivity_at_300_k_mm2_per_s": 0.426, "by_temperature_w_per_m_k": {"100 K": 0.427, "150 K": 0.577, "200 K": 0.677, "250 K": 0.748, "300 K": 0.8, "400 K": 0.871, "500 K": 0.915, "600 K": 0.944}, "notes_on_the_results": {"cautions": ["In cell 6, some interpolated modes away from Γ are imaginary, and are left out."]}}, "minimum_thermal_conductivity": {"method": "Cahill and Pohl's formula, for comparison, with the speeds of sound from Voigt's averages of VASP's r²SCAN+rVV10 elastic constants. For those a learned potential proposed how the ions follow a strain.", "known_error": "For about 75 oxides and nitrides, the value at 300 K was a median 1.0 times the measured one, and 0.7 to 1.6 for eight in ten. Such cells' Young's moduli average about a fifth under the measured ones, so the speeds are probably a tenth low.", "longitudinal_and_transverse_speeds_km_per_s": [5.44, 3.18], "at_300_k_w_per_m_k": 0.99, "at_high_temperature_w_per_m_k": 1.1}, "thermodynamics": {"method": "Our harmonic sums over the same r²SCAN+rVV10 modes of our DFT code, at constant volume.", "known_error": "They weren't checked against measurements. They leave out anharmonicity, expansion, the glass transition and the configurational entropy.", "heat_capacity_j_per_g_k": {"100 K": 0.288, "150 K": 0.439, "200 K": 0.559, "250 K": 0.656, "300 K": 0.734, "400 K": 0.852, "500 K": 0.93, "600 K": 0.982}, "vibrational_entropy_at_300_k_j_per_k_and_mole_of_atoms": 16.2, "zero_point_energy_mev_per_atom": 93.2}, "vibrations": {"method": "Our sums over the same harmonic r²SCAN+rVV10 modes and Allen–Feldman diffusivities of our DFT code, with the cells pooled. A participation ratio is 1 where all atoms share a mode's energy equally.", "known_error": "They weren't checked against measurements. In four cells of various glasses, VASP's wavenumbers agreed within about 5 cm⁻¹ (root mean square). So small a cell describes the lowest band poorly, and overstates a localised mode's participation ratio.", "columns": ["per cent of the modes", "their mean diffusivity in mm²/s", "per cent of the conductivity at 300 K", "their mean participation ratio at Γ", "per cent of the infrared intensity at Γ, by the Born charges of every cell"], "by_wavenumber_per_cm": {"0 to 100": [7.1, 0.795, 20.5, 0.39, 0.5], "100 to 200": [14.6, 0.59, 30.1, 0.42, 2.3], "200 to 300": [14.2, 0.441, 20.4, 0.42, 4.4], "300 to 400": [12.9, 0.323, 12.1, 0.44, 6.3], "400 to 500": [12.3, 0.291, 9.0, 0.43, 11.2], "500 to 600": [5.8, 0.192, 2.4, 0.34, 3.8], "600 to 700": [4.4, 0.205, 1.5, 0.3, 2.7], "700 to 800": [5.5, 0.21, 1.6, 0.25, 5.0], "800 to 900": [3.5, 0.091, 0.4, 0.14, 5.3], "900 to 1000": [5.4, 0.105, 0.4, 0.12, 20.3], "1000 to 1100": [8.5, 0.2, 1.0, 0.21, 25.4], "1100 to 1200": [5.1, 0.226, 0.5, 0.14, 10.9], "1200 to 1300": [0.9, 0.114, 0.0, 0.04, 1.8]}}, "dielectric_response": {"method": "Perturbation theory in r²SCAN+rVV10 by our DFT code, on a shifted 2×2×2 mesh, with the ions' part from the harmonic modes at Γ. One soft mode can dominate that part in a cell, so these are medians over every cell.", "known_error": "These weren't themselves checked against measurements. In 356 oxide cells both constants were a median 2% above those of a method in VASP, whose static constant erred by about 25% against measured oxides. That one was 1.6 to 1.8 times too high for five of nine films with much La or Zr, and only 0.4 to 0.6 of the four highest measured constants, those of Nb₂O₅, SrTa₂O₆, LaLuO₃ and a bismuth borate.", "electronic_dielectric_constant": 2.45, "static_dielectric_constant": 6.69, "mean_born_charges_e": {"Ca": 2.33, "O": -1.69, "Si": 3.14}}, "run_times": ["r²SCAN+rVV10 relaxation, perturbation theory with a field and Allen–Feldman sums in our DFT code, 6 runs (100 to 102 atoms): 398 to 480 s each on 16 vCPUs (AMD EPYC)."]}